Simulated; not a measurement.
{"film": "amorphous In–Ga–Zn oxide (In:Ga:Zn = 1:1:4)", "defect": "an oxygen vacancy", "series": "Oxygen vacancies in amorphous In–Ga–Zn oxide (In:Ga:Zn = 1:1:4), from site to site", "method": "Plane-wave PAW DFT in our DFT code, at the one k-point (¼, ¼, ¼) and at the film's own fixed lattice. r²SCAN found the structures, with the middle of a smooth cutoff at 330 eV in the searches and then at 540 eV. HSE06, DD-PBE0 and HISS are single points at those structures, at 510 eV. DD-PBE0 has 1/ε∞ = 0.272 of exact exchange, by the film's calculated ε∞, and HISS is a double range-separated hybrid. An even number of electrons was relaxed without spin, and then tested for a lower magnetic state in r²SCAN, but in the hybrids only at saddles with a narrow gap. \"HSE06, relaxed\" is no single point, but has each structure converged again in HSE06. At each charge DFT relaxed starting structures about the site, and for a full shell that stayed there a learned potential proposed more. The lowest form at the site was taken, which needn't be the lowest in the cell. Where hops were searched, it then settled, step by step, into any lower minimum that it reaches with its electrons kept, either over less than 0.2 eV or, if that minimum is no hop away, by a way no higher than its lowest hop. Values are for the settled form unless they say otherwise. A vacancy lies at that O site of the perfect film which is left over when all O are matched to those by the least movement, so it can move while trapped electrons stay on some of the same metals. An ionised one often settles at another site, and its main level then includes that move. Annealing, which wasn't done, would let an ionised one find lower sites and the glass close up further about it, and so raise its levels. A formation energy has the Fermi level at the conduction edge, counts O from ½O₂ and H from ½H₂ at rest, and has Kumagai and Oba's correction for a charge's images. A level (q/q′) is the Fermi level at which those charges tie. Levels are counted from the same method's conduction edge in the perfect cell, with its atoms at rest, so a negative one is in the gap and a positive one in the band. That edge is at Γ, from a 2×2×2 mesh. Electrons that spread over more than a quarter of the atoms are the band's, and give no value. Atoms' shares and charges, lengths and harmonic wavenumbers are r²SCAN's. A free energy adds the ideal gas and three modes for each atom that comes or goes, and no other change in the film's vibrations or edges. To see whether the glass itself had relaxed, each full shell's form was undone, with any missing O put back in the best of up to 25 holes. A form one hop away wasn't, and may include such a gain. It's the end of one of the lowest few hops, and others may end lower. In, Ga and Zn count as bonded to O within 2.65, 2.35 and 2.5 Å, and to H within 2.45, 2.2 and 2.25. A bond to O is broken or made if it passes that by 0.15 Å on both sides. Coordinates are in Å from the O, the vacant site, the H or the middle of two H.", "film's_making": "The film is modelled by 6 cubic, periodic and stoichiometric cells of 156 atoms, with no surface and no hydrogen of their own. A learned potential cooled each from a melt, at 10 K/ps from 1,900 to 700 K, at no pressure. 2 more of this film's cells were dropped for beginning to crystallise. r²SCAN relaxed the cells to zero pressure, though a cube keeps a shear stress of about 1 GPa, and aged them: it put a vacancy (neutral, and +2) or a proton at each O, or a hydride beside each metal atom, relaxed, undid that and relaxed again, and kept any form that was over 0.04 eV lower with no O–O or metal–metal bond. A wider search can still find lower ones. A sputtered or ALD film isn't made so, and its structure may differ.", "known_errors": "At 34 sites r²SCAN's search was repeated with twice the effort and another seed. Of their 60 forms, 49 kept their energy within 0.05 eV. Seven came out lower, by up to 0.4 eV (about 30% of r²SCAN's gap), and four higher, by up to 0.75. Forms in five compositions were relaxed again in cells eight times as large, in r²SCAN at the lower cutoff and with no new search. Some bare vacancies then gave their electrons to the band, and fell by 0.4 to 1.5 eV (30% of r²SCAN's gap or more), so the small cell can hold forms that a film wouldn't. They were all three neutral ones whose filled level lay within 0.3 eV of the conduction edge, three of 13 from there to 0.7, and seven of nine at +1 within 0.6, but none of 13 deeper forms. With electrons kept at the defect, 39 levels moved by 0.05 eV (root mean square; 4% of that gap), and 81 formation energies by 0.06, but 20 others, in which more than five atoms move over 0.5 Å, by 0.18 (15%). At the same structures, 16 r²SCAN levels differed in VASP by 0.04 eV, and 40 formation energies by 0.07 (root mean squares; 3 and 5% of the gap). From each method's conduction edge, 29 levels lay on average 0.57 eV higher in r²SCAN than in the RPA with G₀W₀'s edge, and 0.40 higher in HSE06 (19 and 14% of G₀W₀'s gap). DD-PBE0's and HISS's differed from the RPA's by 2 and 5% of it (root mean squares), though their gaps are 17% wider. Where the ionised vacancy barely stays at its site, how far it settles depends on the search. ", "lab_check": "We found no measured thermodynamic level or formation energy of this defect in an amorphous film, so those and their trends with composition are unchecked. In crystalline ZnO, each method makes the vacancy deep, with no stable +1 charge, as is observed. Its filled level's depth there was 32% (1.0 eV) less than its absorption peak's energy in HSE06, which misses our bar of 0.8 eV, and 9 to 11% less in DD-PBE0 and HISS. With no bar set, 53 neutral vacancies' filled levels in amorphous InGaZnO₄ were compared with the mean optical depths of states in two sorts of transistor, which were put down to vacancies only by comparison with DFT. On average HSE06's were 17 and 31% too shallow, DD-PBE0's 36 and 13% too deep, and HISS's within 15%. HSE06's gap of amorphous InGaZnO₄ is 21% under measured ones, and DD-PBE0's and HISS's are 8 to 9% over.", "cell": {"atoms": "In12 Ga12 Zn48 O84", "side_Å": 12.46, "film's_density_g/cm³": 5.7}, "site": "cell 3, site 83 (InGaZn), an O that was chosen at random, apart from its cell's others", "that_O_in_the_perfect_film": {"its_metals_(and_how_many_O_each_has)": "Ga at 1.82 Å (4 O), Zn at 1.95 Å (4 O), In at 2.16 Å (5 O)", "Bader_charge_e": -1.3, "electron's_potential_energy_over_the_mean_at_O_eV": 0.34, "atoms_within_3.5_Å_xyz": "O 0.00 0.00 0.00; Ga 1.13 1.42 -0.17; Zn 0.30 -1.91 -0.25; In -2.10 0.48 0.12; O -1.35 2.40 -0.24; O -2.12 -0.66 1.91; O 2.89 0.88 -0.13; O 0.37 -2.16 -2.20; O -2.56 -0.37 -1.79; O 0.97 2.39 -1.81; O 1.21 2.78 1.19; O 1.46 -2.81 1.02; O -1.36 -3.16 0.05; Zn -0.52 -0.50 3.40; Ga -0.84 2.78 -1.93"}, "cell's_gap_eV": {"r²SCAN": 1.22, "HSE06": 2.38, "DD-PBE0": 3.29, "HISS": 3.27, "HSE06, relaxed": 2.44}, "calculated_static_permittivity_in_the_correction": 12.2, "charges": [{"charge": "+2", "starting_structures": "27", "has_settled_at_another_O_site": {"its_metals_(and_how_many_O_each_has)": "Zn at 1.96 Å (4 O), In at 2.06 Å (5 O), Zn at 2.07 Å (5 O), Zn at 2.24 Å (5 O)", "Bader_charge_e": -1.26, "electron's_potential_energy_over_the_mean_at_O_eV": 0.25}, "from_the_chosen_site_Å": 3.1, "film's_change": {"furthest_move": "O by 2.42 Å", "move_over_0.5_Å": "4 O, 4 Zn and 1 In", "bonds_broken": "1 In–O and 7 Zn–O", "bonds_made": "2 Ga–O and 4 Zn–O"}, "atoms_within_3.5_Å_xyz": "In 1.30 0.99 0.22; O 0.97 -0.22 -1.48; Zn 0.79 -1.94 -0.79; O -1.94 -0.91 -1.03; O -0.22 1.90 1.46; Zn -2.09 0.93 -1.45; Zn -0.54 0.47 2.74; O 2.74 -0.19 1.10; O 0.45 -2.73 1.19; Ga -2.50 -1.59 0.57; O -1.76 -1.05 2.28; O -0.69 1.68 -2.71; O 1.91 2.55 -0.96", "formation_energy_eV": {"r²SCAN": 2.89, "HSE06": 3.21, "DD-PBE0": 4.04, "HISS": 4.3, "HSE06, relaxed": 3.27}, "of_which_the_images'_correction_in_r²SCAN_eV": 0.41, "formation_energy_at_the_chosen_site,_before_it_settles_eV": {"r²SCAN": 3.24, "HSE06": 3.48, "DD-PBE0": 4.28, "HISS": 4.39, "HSE06, relaxed": 3.54}}, {"charge": "+1", "starting_structures": "6, of which 6 gave electrons to the conduction band", "no_form": "r²SCAN found none here, and the hybrids weren't tried."}, {"charge": "0", "starting_structures": "28, of which 5 gave electrons to the conduction band", "trapped_electrons": {"of_the_highest_filled_level": "Ga with 3 O has 24% (and gains 0.76 e), Zn with 3 O has 16% (and gains 0.34 e)", "closest_of_those_metals": "Ga–Zn at 2.62 Å, against 3.43 in the perfect film"}, "film's_change": {"furthest_move": "Zn by 0.99 Å", "move_over_0.5_Å": "2 Zn, 3 O and 1 In", "bonds_broken": "1 In–O and 4 Zn–O", "bonds_made": "1 In–O and 2 Zn–O"}, "atoms_within_3.5_Å_xyz": "Ga 0.99 1.05 -0.04; Zn 0.32 -1.48 -0.03; O -1.28 2.01 -0.15; O 0.28 -1.35 -1.97; In -2.73 0.44 0.14; O -2.13 -0.60 1.89; O 0.98 2.08 -1.82; O 2.98 0.74 -0.12; O 1.34 2.64 1.18; O -2.67 -0.33 -1.84; O -1.36 -2.99 0.04; O 1.40 -2.78 1.06; Ga -0.82 2.64 -1.83; Zn -0.53 -0.47 3.43", "trapped_electrons'_Kohn–Sham_level_eV": {"r²SCAN": -0.36, "HSE06": -0.93, "DD-PBE0": -1.73, "HISS": -1.4, "HSE06, relaxed": -1.06}, "formation_energy_eV": {"r²SCAN": 4.0, "HSE06": 3.96, "DD-PBE0": 4.05, "HISS": 4.52, "HSE06, relaxed": 3.96}}], "level_(+2/0)_from_the_conduction_edge_eV": {"r²SCAN": 0.56, "HSE06": 0.38, "DD-PBE0": 0.0, "HISS": 0.11, "HSE06, relaxed": 0.34}, "stable_charge_at_the_conduction_edge,_before_any_hop": {"r²SCAN": "+2", "HSE06": "+2", "DD-PBE0": "+2", "HISS": "+2", "HSE06, relaxed": "+2"}, "those_methods_agree_on_it": true, "levels_with_every_charge_at_the_chosen_site_eV": {"(+2/0)": {"r²SCAN": 0.38, "HSE06": 0.24, "DD-PBE0": -0.12, "HISS": 0.07, "HSE06, relaxed": 0.21}}, "repeats": [{"method": "r²SCAN in VASP 6.6.1, with its usual PAW potentials (In_d, Ga_d, Zn, O and H), at 600 eV and at the same k-point and structures. Where a filled level lies within 0.5 eV of the conduction edge, the lower of a singlet and a triplet is taken. A charged cell's PBEsol start warns of BRMIX, as it begins from neutral atoms. The gases, the alignment, the gap and the edge are VASP's own, the last two from a run at Γ alone.", "cell's_gap_eV": 1.17, "formation_energy_by_charge_eV": {"+2": 2.88, "0": 3.94}, "level_(+2/0)_from_the_conduction_edge_eV": 0.53}], "notes": ["At charge +2, it settled further once its search was pooled with another in this cell.", "At charge +2, the film doesn't go back once the defect is undone, but in r²SCAN stays 0.13 eV over where it began.", "At charge 0, r²SCAN's search found a way under 0.2 eV high on which it gives electrons to the conduction band."], "note_on_the_runs": "A run of rough relaxations has up to four, with the time of all and the steps of the longest.", "run_times": ["rough r²SCAN relaxations of a search, in our DFT code, 40 runs (155 to 156 atoms): 36 to 653 s each on 8 vCPUs (AMD EPYC, Intel Xeon).", "relaxations with a learned potential, and not DFT, 2 runs (155 atoms): 5 to 7 s each on one shared H100.", "rough r²SCAN relaxations of a search, in our DFT code, 10 runs (155 to 156 atoms): 141 to 931 s each on 4 vCPUs (AMD EPYC, AMD EPYC 9755, Intel Xeon).", "r²SCAN relaxation and single point, in our DFT code, 4 runs (155 to 156 atoms): 224 to 419 s each on 8 vCPUs (AMD EPYC, AMD EPYC 9755, Intel Xeon).", "single points in HSE06, DD-PBE0, HISS, with the search for lower states, in our DFT code (155 atoms): 48 s on one H100.", "HSE06 relaxation and single point, in our DFT code (155 atoms): 20 s on one H100.", "single points in HSE06, DD-PBE0, HISS, with the search for lower states, in our DFT code, 3 runs (155 to 156 atoms): 35 to 44 s each on one H200.", "HSE06 relaxation and single point, in our DFT code, 3 runs (155 to 156 atoms): 18 to 23 s each on one H200.", "the molecule O₂ in each method, in our DFT code (2 atoms): 50 s on one H200.", "r²SCAN force constants by finite differences, in our DFT code (156 atoms): 234 s on 8 vCPUs (AMD EPYC).", "r²SCAN relaxation and single point, in our DFT code (156 atoms): 13 s on one H200.", "single points in r²SCAN, HSE06, DD-PBE0, HISS, with the search for lower states, in our DFT code (156 atoms): 111 s on one H200.", "single points in HSE06, with the search for lower states, in our DFT code (156 atoms): 31 s on one H200."]}